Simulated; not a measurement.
{"property": "adsorption energy beyond DFT", "adsorbate": "WF6", "adsorbate_name": "tungsten hexafluoride", "adsorbate_formula": "F6W", "surface": "bare Mo(110)", "series": ["Adsorption of compounds of W on bare Mo(110), changing the ligands", "Adsorption of the compounds MF6 on bare Mo(110), changing the central atom M", "Adsorption of WF6 on the close-packed faces of bare metals, changing the metal", "Adsorption of WF6 on the metals, nitrides and oxides that meet in selective deposition, changing the surface"], "definition": "The energy of the slab with one adsorbate, less those of the relaxed clean slab and the free adsorbate, so that a negative one means binding. It has no zero-point, thermal or spin–orbit term.", "slab": "The slab was cut from the bulk crystal, with 4 atomic layers. The lowest 2 are held at the bulk's places. Its cell has 64 Mo, and one adsorbate on one side, which is 0.89 per nm².", "structures": "A value beyond DFT is from single points on r²SCAN+rVV10's lattice and structures, and not at its own minimum. The structure with the adsorbate is the lowest found in which it stays whole, from poses that learned potentials proposed. Its W is bonded to 1 Mo of the surface; 3 of its F are each bonded to 1 Mo of the surface; 2 of its F are each bonded to 2 Mo of the surface.", "methods": {"RPA": "Exact exchange and the RPA's correlation on PBEsol's orbitals, with PAW, cutoffs of 570 eV for the orbitals and 200 eV for the response, and the DFT code's own corrections for that cutoff and for the mesh. It takes the whole slab, without spin, in a cell 24 Å high, with a shifted 2×2 mesh, and the free adsorbate in a box. The slab has Fermi–Dirac smearing of 0.1 eV.", "the functionals": "Plane-wave PAW DFT, with a dipole correction and Gaussian smearing of 0.2 eV, extrapolated to none. r²SCAN+rVV10 relaxed the slabs at a cutoff of 570 eV with a Γ-centred 3×3 mesh. rev-vdW-DF2 and vdW-DF2 each relaxed the lowest structure and its references again, with no search of its own (so a looser form may be lower in it) and with the slab scaled to its own lattice, at 510 eV (570 for vdW-DF2). The free adsorbate is in a box, at Γ with 0.01 eV of smearing. The DFT code's cutoffs are the middle of a smooth edge, and its single points have its search for lower electronic states. The slab's runs have no spin, and that with the adsorbate was tested for a magnetic state."}, "known_errors": {"beyond DFT": "This sort of face and adsorbate is unchecked against measurements. Against 16 measured energies of NH₃ and small organic molecules on Cu, Ag, Au and Pt, RPA erred by 0.12 eV (18%) on average, and missed our marks for changes between like cases; r²SCAN+rVV10 erred by 0.22 eV (31%) in the same cases. In tests of convergence alone, a finer mesh or a higher response cutoff moved the RPA by 0.01 eV (1%) on average.", "the functionals": "Against 16 measured energies of NH₃ and small organic molecules on Cu, Ag, Au and Pt, r²SCAN+rVV10 failed our check. It missed them by 0.22 eV on average (31% of their mean), always binding too strongly, and changes between like cases by 0.22 eV (42%). The other methods' errors in the energies were 11% in rev-vdW-DF2, 34% in vdW-DF2 and 55% in RPBE (4 cases). None of those adsorbates had F or W. Against the RPA on its own structures, on Cu, Ru, Mo and TiN, r²SCAN+rVV10 bound molecules more strongly by 0.42 eV on average (44%, in 38 cases), and atoms and radicals by 0.45 eV (12%, in 17). rev-vdW-DF2 did so by 21% and 13%. In 70 random cases, two searches that were at least as thorough as this one differed by over 0.05 eV in five (by up to 1.2 eV, or about 50%), and in a sixth only one of them found a minimum with the molecule whole. So a lower structure is missed in a few per cent or more. In 25 cases, 1.3 to 2 times the area moved the energy by 0.02 eV on average (1%), and 0.19 at most. On ten metallic faces two more held layers moved CO's and O's energies by 0.06 eV on average (2%), and by 0.13 at most."}, "notes": ["In r²SCAN+rVV10 the search also met a lower product of a reaction, so the whole adsorbate is at best metastable."], "doubts": ["Some of these results are doubtful; see the notes after them."], "adsorption_energy_eV": {"RPA": -2.39, "r²SCAN+rVV10": -2.85, "rev-vdW-DF2": -2.24}, "agreement": "All the methods agree on the sign.", "structure": {"about": "In Å, from the slab's nearest atom, with z along the outward normal.", "cell_ang": [[10.891, 0.0, 0.0], [-3.63, 10.268, 0.0], [0.0, 0.0, 28.0]], "adsorbate": ["W 1.19 1.69 2.01", "F 0.05 0.08 2.18", "F 1.30 3.90 1.77", "F 3.25 2.54 1.77", "F 1.54 2.17 3.81", "F 2.51 0.22 2.18", "F -0.64 2.44 2.18"], "nearest_atoms_of_the_slab": ["Mo 0.00 0.00 0.00", "Mo -0.87 2.55 0.00", "Mo 2.69 0.03 0.00", "Mo 4.60 2.57 -0.01", "Mo 0.90 5.19 -0.01", "Mo 1.92 2.72 -0.13", "Mo 3.70 5.23 -0.17", "Mo -2.72 0.03 -0.10", "Mo 0.94 -2.56 -0.10", "Mo -1.80 5.15 -0.10", "Mo 5.46 0.02 -0.10", "Mo -3.64 2.61 -0.09", "Mo 3.67 -2.56 -0.09"]}, "notes_on_the_results": {"doubts": ["It counts as whole, but has 2 W–F bonds stretched by over 18%, and so has gone part of the way to a reaction."]}, "run_times": ["the RPA on PBEsol's orbitals, in the DFT code, 2 runs (64 to 71 atoms): 235 to 277 s each on one H100.", "the RPA on PBEsol's orbitals, for the free adsorbate, in the DFT code (7 atoms): 30 s on one H200."]}